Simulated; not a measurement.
{"series": "Ions by the loss of F from SnF2Iₙ, in the gas", "what_changes": "the number of I ligands, n", "about": "These values are gathered from the members' own records, and the series may have further members that aren't given here. A pair of members is compared in the methods that have both. The methods disagree on it if two put it in opposite orders, each by more than any stated margin, and it's otherwise too close to tell if one is within that margin. Signs are counted likewise. A percentage is null where the mean size is within the margin. Agreement between methods doesn't show that they're right.", "quantities": [{"quantity": "the threshold at 0 K of dissociative attachment, with the electron on what is lost, in eV", "methods_and_checks": ["A threshold is the least energy that an electron has to bring for the parts at rest, with no barrier or resonance calculated, and a negative one means that the step gives out energy. Single points in PySCF, in a triple-zeta basis with diffuse functions (quadruple zeta for CCSD(T)), on ωB97X-D3(BJ) structures, with a shared spin–orbit shift and, unless the value is vertical, zero-point energy. A member may never have been made. Each ion has the lowest form that any start reached. Other isomers weren't searched for, and may lie lower. Thresholds of attachment aren't checked against measurements."], "members": [{"member": "e⁻ + SnF2 → SnF + F⁻", "ωB97M-V": 1.88, "PBE0-D3(BJ)": 1.88, "r²SCAN-D4": 1.97, "B2GP-PLYP-D3(BJ)": 1.85, "CCSD(T)": 1.92}, {"member": "e⁻ + SnF2I → SnFI + F⁻", "ωB97M-V": -0.36, "PBE0-D3(BJ)": -0.29, "r²SCAN-D4": -0.14, "B2GP-PLYP-D3(BJ)": -0.48, "CCSD(T)": -0.38}], "agreement": {"margin": 0.05, "all methods": {"on_each_member's_sign": {"agree": 2, "disagree": 0}, "on_each_pair's_order": {"agree": 1, "disagree": 0}}, "PBE0-D3(BJ) against ωB97M-V": {"on_each_member's_sign": {"agree": 2, "disagree": 0}, "on_each_pair's_order": {"agree": 1, "disagree": 0}, "mean_difference": 0.035, "mean_absolute_difference_as_percent_of_the_mean_size": 3.1, "mean_absolute_difference_in_changes_between_members_as_percent_of_their_mean_size": 3.1}, "r²SCAN-D4 against ωB97M-V": {"on_each_member's_sign": {"agree": 2, "disagree": 0}, "on_each_pair's_order": {"agree": 1, "disagree": 0}, "mean_difference": 0.155, "mean_absolute_difference_as_percent_of_the_mean_size": 13.8, "mean_absolute_difference_in_changes_between_members_as_percent_of_their_mean_size": 5.8}, "B2GP-PLYP-D3(BJ) against ωB97M-V": {"on_each_member's_sign": {"agree": 2, "disagree": 0}, "on_each_pair's_order": {"agree": 1, "disagree": 0}, "mean_difference": -0.075, "mean_absolute_difference_as_percent_of_the_mean_size": 6.7, "mean_absolute_difference_in_changes_between_members_as_percent_of_their_mean_size": 4.0}, "CCSD(T) against ωB97M-V": {"on_each_member's_sign": {"agree": 2, "disagree": 0}, "on_each_pair's_order": {"agree": 1, "disagree": 0}, "mean_difference": 0.01, "mean_absolute_difference_as_percent_of_the_mean_size": 2.7, "mean_absolute_difference_in_changes_between_members_as_percent_of_their_mean_size": 2.7}}}, {"quantity": "the threshold at 0 K of dissociative ionisation, in eV", "methods_and_checks": ["A threshold is the least energy that an electron has to bring for the parts at rest, with no barrier or resonance calculated, and a negative one means that the step gives out energy. Single points in PySCF, in a triple-zeta basis with diffuse functions (quadruple zeta for CCSD(T)), on ωB97X-D3(BJ) structures, with a shared spin–orbit shift and, unless the value is vertical, zero-point energy. A member may never have been made. Each ion has the lowest form that any start reached. Other isomers weren't searched for, and may lie lower. The check that follows covers only the members that are marked as within it. On 16 measured thresholds of dissociative ionisation (of halomethanes, three hydrides and three carbonyls), ωB97M-V is off by a mean of 0.25 eV (2.1%), which passes the limit of 3% that was set beforehand, as do its trends."], "members": [{"member": "e⁻ + SnF2 → SnF⁺ + F + 2 e⁻", "ωB97M-V": 12.44, "PBE0-D3(BJ)": 12.38, "r²SCAN-D4": 12.6, "B2GP-PLYP-D3(BJ)": 12.42, "CCSD(T)": 12.5}, {"member": "e⁻ + SnF2I → SnFI⁺ + F + 2 e⁻", "ωB97M-V": 12.08, "PBE0-D3(BJ)": 12.11, "r²SCAN-D4": 12.36, "B2GP-PLYP-D3(BJ)": 12.02, "CCSD(T)": 12.15}], "agreement": {"margin": 0.05, "all methods": {"on_each_member's_sign": {"agree": 2, "disagree": 0}, "on_each_pair's_order": {"agree": 1, "disagree": 0}}, "PBE0-D3(BJ) against ωB97M-V": {"on_each_member's_sign": {"agree": 2, "disagree": 0}, "on_each_pair's_order": {"agree": 1, "disagree": 0}, "mean_difference": -0.015, "mean_absolute_difference_as_percent_of_the_mean_size": 0.4, "mean_absolute_difference_in_changes_between_members_as_percent_of_their_mean_size": 25.0}, "r²SCAN-D4 against ωB97M-V": {"on_each_member's_sign": {"agree": 2, "disagree": 0}, "on_each_pair's_order": {"agree": 1, "disagree": 0}, "mean_difference": 0.22, "mean_absolute_difference_as_percent_of_the_mean_size": 1.8, "mean_absolute_difference_in_changes_between_members_as_percent_of_their_mean_size": 33.3}, "B2GP-PLYP-D3(BJ) against ωB97M-V": {"on_each_member's_sign": {"agree": 2, "disagree": 0}, "on_each_pair's_order": {"agree": 1, "disagree": 0}, "mean_difference": -0.04, "mean_absolute_difference_as_percent_of_the_mean_size": 0.3, "mean_absolute_difference_in_changes_between_members_as_percent_of_their_mean_size": 11.1}, "CCSD(T) against ωB97M-V": {"on_each_member's_sign": {"agree": 2, "disagree": 0}, "on_each_pair's_order": {"agree": 1, "disagree": 0}, "mean_difference": 0.065, "mean_absolute_difference_as_percent_of_the_mean_size": 0.5, "mean_absolute_difference_in_changes_between_members_as_percent_of_their_mean_size": 2.8}}}, {"quantity": "the threshold at 0 K of dissociative attachment, with the electron on what remains, in eV", "methods_and_checks": ["A threshold is the least energy that an electron has to bring for the parts at rest, with no barrier or resonance calculated, and a negative one means that the step gives out energy. Single points in PySCF, in a triple-zeta basis with diffuse functions (quadruple zeta for CCSD(T)), on ωB97X-D3(BJ) structures, with a shared spin–orbit shift and, unless the value is vertical, zero-point energy. A member may never have been made. Each ion has the lowest form that any start reached. Other isomers weren't searched for, and may lie lower. Thresholds of attachment aren't checked against measurements."], "members": [{"member": "e⁻ + SnF2 → SnF⁻ + F", "ωB97M-V": 4.16, "PBE0-D3(BJ)": 3.94, "r²SCAN-D4": 4.03, "B2GP-PLYP-D3(BJ)": 4.16, "CCSD(T)": 4.15}, {"member": "e⁻ + SnF2I → SnFI⁻ + F", "ωB97M-V": 1.41, "PBE0-D3(BJ)": 1.35, "r²SCAN-D4": 1.54, "B2GP-PLYP-D3(BJ)": 1.37, "CCSD(T)": 1.42}], "agreement": {"margin": 0.05, "all methods": {"on_each_member's_sign": {"agree": 2, "disagree": 0}, "on_each_pair's_order": {"agree": 1, "disagree": 0}}, "PBE0-D3(BJ) against ωB97M-V": {"on_each_member's_sign": {"agree": 2, "disagree": 0}, "on_each_pair's_order": {"agree": 1, "disagree": 0}, "mean_difference": -0.14, "mean_absolute_difference_as_percent_of_the_mean_size": 5.0, "mean_absolute_difference_in_changes_between_members_as_percent_of_their_mean_size": 5.8}, "r²SCAN-D4 against ωB97M-V": {"on_each_member's_sign": {"agree": 2, "disagree": 0}, "on_each_pair's_order": {"agree": 1, "disagree": 0}, "mean_difference": 0.0, "mean_absolute_difference_as_percent_of_the_mean_size": 4.7, "mean_absolute_difference_in_changes_between_members_as_percent_of_their_mean_size": 9.5}, "B2GP-PLYP-D3(BJ) against ωB97M-V": {"on_each_member's_sign": {"agree": 2, "disagree": 0}, "on_each_pair's_order": {"agree": 1, "disagree": 0}, "mean_difference": -0.02, "mean_absolute_difference_as_percent_of_the_mean_size": 0.7, "mean_absolute_difference_in_changes_between_members_as_percent_of_their_mean_size": 1.5}, "CCSD(T) against ωB97M-V": {"on_each_member's_sign": {"agree": 2, "disagree": 0}, "on_each_pair's_order": {"agree": 1, "disagree": 0}, "mean_difference": 0.0, "mean_absolute_difference_as_percent_of_the_mean_size": 0.4, "mean_absolute_difference_in_changes_between_members_as_percent_of_their_mean_size": 0.7}}}]}